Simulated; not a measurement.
{"step": "Ru(Me-amd)(CO)2* → Ru(Me-amd)(CO)* + CO*", "abbreviations": {"Me-amd": "N,N'-dimethylacetamidinate, C4H9N2"}, "face": "RuAl(110)", "about": "Part of a network of reactions for the thermal atomic layer deposition of RuAl on itself. The slab was cut from the crystal at rev-vdW-DF2's lattice (a = 2.993 Å), and is 6.3 Å thick, with its lowest 50% of atoms held and Al and Ru outermost. In rev-vdW-DF2 its surface energy is 42% above that of the lowest face that was tried, (100), at chemical potentials midway between those of the film's equilibria with its two neighbouring solids. In rev-vdW-DF2's tests of this slab with Cl, CO and an adatom, a finer k-mesh than the energies' moved an energy of adsorption by up to 0.007 eV (0.4%), a wider cell (where the site was the same) by 0.01 eV (0.6%), and more held layers by 0.05 eV (2.7%), where the percentages are of those energies' mean size. The clean slab has no moment in rev-vdW-DF2, but r²SCAN+rVV10 has a magnetic state that is 1 meV an atom lower, which isn't used.", "method": "Plane-wave PAW DFT in our DFT code. rev-vdW-DF2 made the structures and vibrations, from starts that learned potentials proposed, and r²SCAN+rVV10, optB88-vdW and RPBE are single points on those structures. optB88-vdW is close kin to rev-vdW-DF2, so their agreement shows little, and RPBE has no dispersion, so it binds large fragments too weakly. A star marks what is adsorbed. Each fragment is alone in its cell on a clean face, where a film that grows is crowded and rough. Energies are electronic, with no zero-point energy unless they say so. The slab is Al56Ru56, with its lowest 56 atoms held, in a cell of 1.77 nm² by 25 Å, with a dipole correction. Its k-mesh is 2×2 shifted for structures and 3×3 shifted for energies, which are extrapolated from a Gaussian smearing of 0.2 eV. Each energy had a search for lower electronic states. rev-vdW-DF2's also tested for a magnet, and the other methods have spin only where it found one. Wavenumbers are with the slab held still, so by the reduced mass the stretch of a bond to one of its atoms is too low, by up to about half where that atom is much the lighter. Reactants and products are each at their lowest found, and apart, from runs that aren't among those timed here. Atoms count as bonded within 1.22 times the sum of their covalent radii plus 0.1 Å, and hollows of different stacking aren't told apart.", "search": "The learned potential PET-MAD began 18 scans and 40 guesses with the bonds half made, and refined the lowest, which it also tried at 24 other places. Another learned potential climbed from 32 copies of the lowest tops. DFT tried 2 of the lowest paths, and a lower one may exist. Moves between sites and conformers are taken to be faster than the step. One calculator jumped between all these structures, which is the likely cause of any warning on its trajectory's energy.", "known_errors": ["Against 15 barriers of small molecules on Ru, Rh, Ir and NiAl, derived from measurements (three are those of functionals that match molecular beams, one of them RPBE), the mean absolute error was 0.41 eV (46% of the mean size) in rev-vdW-DF2, 0.50 (55%) in r²SCAN+rVV10, 0.35 (39%) in optB88-vdW and 0.16 (18%) in RPBE. On average rev-vdW-DF2 put the 7 from the gas 0.56 eV (77%) too low, the 5 splittings on the surface 0.29 eV (31%) too low and the 3 recombinations 0.28 eV (22%) too high. In rev-vdW-DF2, 29 differences between them of over 0.2 eV (0.87 on average) were 58% off, and 86% had the right sign. So rev-vdW-DF2 missed our pass mark (0.2 eV and 25%, with differences under 50% off and 85% right in sign). RPBE met it. Trends between faces are barely tested. No measured case had a halogen, a precursor or a large ligand, or was on Mo or a silicide.", "In all 26 whole reactions that were checked against tabulated enthalpies (of metal halides, carbonyls and RuO₄), all four methods put the way from the gaseous precursor to the film too far uphill, by a mean 1.6 to 1.9 eV a molecule (47% to 57% of the mean size). Their spread doesn't show this error, and how it's shared among the steps is unknown.", "A random 162 steps were searched again on PET-MAD alone, about three times as hard and from another seed. In rev-vdW-DF2 its top was over 0.1 eV lower (about 14% of a typical barrier) in 24, and that much higher in 11. Only 10 of the lower ones were converged saddles that lead to the products, and those were at most 0.5 eV lower.", "As a test of the program alone, VASP made r²SCAN+rVV10 single points on the same structures for 1099 steps of smaller fragments without spin. Its barriers differed from our DFT code's by a mean 0.004 eV (0.6% of their mean size), and by at most 0.03."], "outcome": "The top is a saddle that was converged on DFT's forces, with a negative curvature along its mode. DFT relaxations from its two sides gave the structures before and after it. Those could stop at 0.05 eV/Å, so either may be a shelf and no true minimum.", "top_above_the_reactants_eV": {"r²SCAN+rVV10": 0.21, "optB88-vdW": 0.35, "RPBE": 0.51}, "reaction_energy_eV": {"rev-vdW-DF2": -0.12, "r²SCAN+rVV10": -0.16, "optB88-vdW": -0.08, "RPBE": -0.18, "range": "0.10 eV, 74% of their mean size (0.08 eV without RPBE)", "signs": "agree"}, "rates": {"about": "By transition-state theory, at kT/h over the highest in free energy of the top and the two sides, with no tunnelling, diffusion or count of equivalent paths. Where two fragments meet, a constant is per site, and is to be multiplied by both coverages. The adsorbate's atoms vibrate harmonically on a rigid slab, with imaginary modes and those under 50 cm⁻¹ raised to that, which understates the entropy of what is loosely bound.", "°C": [200, 300, 400], "forward": {"rev-vdW-DF2_zero_point_change_to_the_top_eV": -0.01, "rev-vdW-DF2_prefactor_over_the_top_at_300_°C_per_s": "8.7e+11", "log10_rate_constant_per_s": {"rev-vdW-DF2": [8.6, 9.1, 9.5], "r²SCAN+rVV10": [9.9, 10.2, 10.5], "optB88-vdW": [8.3, 8.9, 9.4], "RPBE": [6.6, 7.5, 8.2], "range": [3.3, 2.7, 2.3], "range_without_RPBE": [1.6, 1.3, 1.1]}}, "backward": {"rev-vdW-DF2_zero_point_change_to_the_top_eV": -0.01, "rev-vdW-DF2_prefactor_over_the_top_at_300_°C_per_s": "5.6e+11", "log10_rate_constant_per_s": {"rev-vdW-DF2": [7.1, 7.9, 8.5], "r²SCAN+rVV10": [8.0, 8.6, 9.1], "optB88-vdW": [7.2, 8.0, 8.6], "RPBE": [4.5, 5.7, 6.6], "range": [3.5, 2.9, 2.5], "range_without_RPBE": [0.9, 0.7, 0.6]}}}, "in_rev-vdW-DF2": {"apart": {"Ru(Me-amd)(CO)2*": "Ru to 1 Al and 3 Ru; N to 1 Ru (×2); C to 1 Ru (×3)", "Ru(Me-amd)(CO)*": "Ru to 2 Al and 2 Ru; N to 1 Ru (×2); C to 1 Al and 2 Ru; O to 1 Ru", "CO*": "C to 1 Ru"}, "along_the_path": {"before": {"eV_against_the_top_on_the_structures_mesh": -0.08, "parting_Ru1–O18_Å": 2.25, "bonded": "Ru to 2 Al and 2 Ru; N to 1 Ru; C to 1 Ru (×2); N to 1 Al and 1 Ru; C to 1 Al and 1 Ru"}, "top": {"eV_against_the_top_on_the_structures_mesh": 0.0, "parting_Ru1–O18_Å": 2.79, "bonded": "Ru to 2 Al and 2 Ru; N to 1 Ru; C to 1 Ru (×3); N to 1 Al and 1 Ru"}, "after": {"eV_against_the_top_on_the_structures_mesh": -0.17, "parting_Ru1–O18_Å": 4.38, "bonded": "Ru to 2 Al and 2 Ru; N to 1 Ru; C to 1 Ru (×3); N to 1 Al and 1 Ru"}}, "at_the_top": {"bonds_to_the_slab_Å": {"Ru1–Al(s)": [2.48, 2.56], "Ru1–Ru(s)": [2.7, 2.91], "N6–Ru(s)": [2.1], "C7–Ru(s)": [2.14], "N12–Al(s)": [2.15], "N12–Ru(s)": [2.29], "C17–Ru(s)": [1.85], "C19–Ru(s)": [1.99]}, "own_bonds_Å": {"Ru1–N6": 2.1, "C2–N6": 1.47, "N6–C7": 1.45, "C7–C8": 1.51, "Ru1–N12": 2.12, "C7–N12": 1.44, "N12–C13": 1.47, "C17–O18": 1.18, "Ru1–C19": 2.08, "C19–O20": 1.19}, "bader_charge_e": -1.61, "bader_charges_e": {"Ru1": 0.04, "C2": 0.32, "N6": -0.97, "C7": 0.51, "C8": 0.03, "N12": -1.14, "C13": 0.29, "C17": 0.7, "O18": -1.16, "C19": 0.66, "O20": -1.1}, "work_function_eV": {"clean": 4.91, "with_it": 4.55}, "d_band_centre_of_the_bonded_atoms_when_clean_eV": -0.83, "largest_move_of_a_slab_atom_Å": 0.23, "wavenumbers_cm-1": "107i 52 77 84 97 121 150 166 179 198 211 240 255 264 276 296 315 329 348 355 383 390 417 421 424 463 507 537 581 719 847 999 1001 1070 1075 1079 1092 1116 1171 1225 1348 1376 1388 1390 1407 1416 1422 1435 1443 1740 1780 2841 2891 2899 2938 2958 2990 3011 3044 3054", "structure_Å": "Ru1 0.00 0.00 1.90; C2 1.67 -2.52 3.03; H3 1.69 -2.16 4.07; H4 0.80 -3.18 2.91; H5 2.58 -3.11 2.83; N6 1.55 -1.40 2.09; C7 2.62 -0.42 2.11; C8 3.62 -0.44 3.24; H9 4.14 -1.40 3.26; H10 3.12 -0.29 4.22; H11 4.37 0.34 3.10; N12 1.95 0.82 1.80; C13 2.12 1.99 2.69; H14 1.65 1.79 3.67; H15 3.18 2.24 2.82; H16 1.61 2.86 2.23; C17 -1.59 -2.63 1.82; O18 -1.58 -2.08 2.87; C19 -1.19 1.69 2.16; O20 -1.38 2.15 3.24; Al(s) 0.98 1.07 -0.10; Al(s) -1.40 -0.74 -0.11; Ru(s) -1.45 1.85 0.19; Ru(s) 1.08 -1.65 0.06; Ru(s) 3.39 0.09 0.17; Ru(s) -1.44 -3.33 0.11"}}, "notes": ["Whatever has over nine atoms other than H is in a wider cell than the rest. Each energy is taken against its own cell's clean slab."], "run_times": ["a search for a fragment's poses with the learned potential PET-MAD (132 atoms): 1,299 s on 16 vCPUs (Intel Xeon).", "a search for a step's saddles with the learned potential PET-MAD (132 atoms): 2,915 s on 16 vCPUs (Intel Xeon).", "rev-vdW-DF2 search for a saddle and its ends in our DFT code, with the learned potential PET-MAD choosing the steps (132 atoms): 1,196 s on 16 vCPUs (Intel Xeon).", "rev-vdW-DF2 relaxation of a slab in our DFT code (112 atoms): 59 s on 16 vCPUs (Intel Xeon).", "rev-vdW-DF2 single point on a slab in our DFT code, with a search for lower electronic states, 3 runs (112 to 132 atoms): 43 to 1,091 s each on 16 vCPUs (AMD EPYC, Intel Xeon).", "r²SCAN+rVV10 single point on a slab in our DFT code, with a search for lower electronic states, 2 runs (112 to 132 atoms): 177 to 534 s each on 16 vCPUs (AMD EPYC, Intel Xeon).", "optB88-vdW single point on a slab in our DFT code, with a search for lower electronic states, 2 runs (112 to 132 atoms): 120 to 302 s each on 16 vCPUs (Intel Xeon).", "RPBE single point on a slab in our DFT code, with a search for lower electronic states, 2 runs (112 to 132 atoms): 69 to 90 s each on 16 vCPUs (AMD EPYC).", "searches for saddles and their ends with a learned potential, and not DFT (132 atoms): 39 s on one shared H100.", "rev-vdW-DF2 force constants of an adsorbate by finite differences in our DFT code, 4 runs (132 atoms): 949 to 2,417 s each on 16 vCPUs (AMD EPYC, Intel Xeon)."]}